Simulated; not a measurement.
{"formula": "BaAu2Zn", "space_group": "Pnma", "property": "plasma frequency and Fermi velocity", "method": {"name": "r²SCAN", "program": "The DFT code and BoltzTraP2 26.3.1", "known_error": "In our tests on 28 metals, its plasma frequencies missed the measured ones by 13% in the median and were mostly too high, most of all in the magnets Fe and FeSn, at 1.7 and 2.6 times the measured."}, "notes": ["BoltzTraP2 interpolated the bands from 1710 irreducible k-points. The sums over the Fermi surface are at 300 K, without spin–orbit coupling. The plasma frequency is Drude's, unscreened. All electrons are taken to have one mean free path λ, which isn't calculated. Correlations that make electrons heavier are left out."], "values": {"plasma_frequency_eV": 3.6, "rms_fermi_velocity_1e5_m_per_s": 5.25, "resistivity_times_mean_free_path_1e-16_ohm_m2": 21.7, "lowest_plasma_frequency_eV": 3.11, "highest_plasma_frequency_eV": 4.41, "resistivity_times_mean_free_path_along_best_axis_1e-16_ohm_m2": 14.6, "resistivity_times_mean_free_path_along_worst_axis_1e-16_ohm_m2": 29.2}, "structure": {"cell": {"a": 8.159, "b": 7.271, "c": 6.405}, "sites": [["Ba", "4c", 0.027, 0.25, 0.1412], ["Au", "8d", 0.1687, 0.0576, 0.5801], ["Zn", "4c", 0.361, 0.25, 0.8522]], "relaxed_in": "r²SCAN", "starting_structure": "a calculated one from the Alexandria database"}, "ground_state": {"method": "r²SCAN", "program": "dft", "energy_above_hull_meV_per_atom": 67, "magnetic_order": "none"}, "notes_on_the_results": {"notes": ["The plasma frequency is 4.41 eV along b, 3.11 along a and 3.11 along c, with a root mean square of 3.60. On their own k-mesh, these sums have 0.43 states per eV and atom at the Fermi level.", "The resistivity times λ is 14.6 × 10⁻¹⁶ Ω m² along b, 28.3 along a and 29.2 along c, with a harmonic mean of 21.7."]}, "run_times": {"this_property": ["r²SCAN single point with band energies, 11 runs (16 atoms, 120 k-points): from 15 s (bands at 45 k-points) to 39 s (bands at 320 k-points) on 16 vCPUs, summing to 5.4 min.", "BoltzTraP2, band interpolation and Boltzmann transport, 5 runs (16 atoms, 8 bands): from 4 s (45 irreducible k-points) to 16 s (1,710 irreducible k-points) on 4 vCPUs (Intel Xeon), summing to 34 s.", "Together these used 88 vCPU-minutes."]}}